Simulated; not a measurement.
{"formula": "YbGaAl", "space_group": "P6_3/mmc", "property": "electric field gradients and quadrupole couplings", "method": {"name": "r²SCAN", "program": "dft", "known_error": "In our tests on 74 crystals, 83 quadrupole couplings of various elements lay typically 10% from the measured ones, and within 25% four times in five, though small ones can be far off."}, "notes": ["The gradients are for atoms at rest. Vzz is the tensor's principal value of largest size. A coupling is the size of eQVzz/h, for the isotope's tabulated quadrupole moment Q (Stone, IAEA, INDC(NDS)-0833, 2021).", "Spin–orbit coupling is left out, which can move the gradients at and beside Yb. In our tests it moved some heavy elements' by next to nothing, and Bi's in Bi₂Se₃ by over half.", "The remaining notes are on the crystal's structure and ground state.", "A real form can lie above another if it is made at high pressure or temperature. DFT can also misrank two forms, as r²SCAN puts rutile above anatase, and hcp Co above bcc.", "r²SCAN binds trivalent Yb too weakly, by about 0.6 eV for each Yb atom beyond its usual error, and divalent YbCl₂ by 0.4, in our tests against measurement. It also puts Yb's filled 4f levels too high, which narrows the gap of a compound of divalent Yb or closes it."], "caution": "Some of these results are doubtful; see the notes after them.", "values": {"sites": {"Yb": {"Vzz_1e21_V_per_m2": null}, "Ga": {"Vzz_1e21_V_per_m2": 5.39, "asymmetry": 0.0, "isotope": "69Ga", "quadrupole_coupling_size_MHz": 22.3, "highest_NQR_line_MHz": 11.2}, "Al": {"Vzz_1e21_V_per_m2": 2.46, "asymmetry": 0.0, "Vzz_axis": "along c", "isotope": "27Al", "quadrupole_coupling_size_MHz": 8.72, "highest_NQR_line_MHz": 2.62}}}, "structure": {"cell": {"a": 4.439, "c": 7.16}, "sites": [["Yb", "2a", 0, 0, 0], ["Ga", "2c", "1/3", "2/3", 0.25], ["Al", "2d", "1/3", "2/3", 0.75]], "relaxed_in": "r²SCAN", "starting_structure": "a calculated one from the Materials Project"}, "ground_state": {"method": "r²SCAN", "program": "dft", "energy_above_hull_meV_per_atom": 39, "magnetic_order": "none"}, "notes_on_the_results": {"notes": ["In 10²¹ V/m², Vzz comes out as −3.05 (asymmetry 0.00) at Yb. That isn't given as a value, since the f shell may be partly filled, and this calculation can't be relied on for which of its orbitals are filled.", "By Löwdin's projections, Al's p orbital along the axis of Vzz holds 0.62 electrons, and the two across it 0.70 each on average. These counts move charge from anions to cations, so they compare only between sites with like neighbours, and to about 0.03 electron. In our tests an imbalance of under 0.2 electron followed the gradient poorly.", "At Ga, a coarser mesh of k-points may change the gradient by up to a quarter, or by 0.04 × 10²¹ V/m² where it is small.", "The remaining notes are on the crystal's structure and ground state.", "Another structure of this formula, one built by analogy with a form of TmGaAl, in space group C2/m, lies 7 meV per atom below the crystal.", "Spin–orbit coupling takes the ground state's density of states at the Fermi level from 0.66 to 2.09 per eV per atom. So large a change may come from a sharp peak, and is then unreliable."]}, "run_times": {"this_property": ["r²SCAN single point with electric field gradients (6 atoms, 4,332 k-points): 13 s on 16 vCPUs (AMD EPYC).", "r²SCAN single point with electric field gradients (6 atoms, 1,764 k-points): 43 s on 4 vCPUs (Intel Xeon).", "r²SCAN single point (6 atoms, 847 k-points): 14 s on 4 vCPUs (AMD EPYC).", "Together these used 7.3 vCPU-minutes."]}}